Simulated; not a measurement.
{"material": "amorphous Ti₅₂Si₃₀La₁₈ oxide", "nominal_atomic_percent": {"La": 6.19, "O": 65.64, "Si": 10.31, "Ti": 17.87}, "how_its_cells_were_made": "The learned potential PET-MAD-S 1.6 cooled 6 melts of about 98 atoms (starting temperature 3700 to 4000 K) at 81 to 89 K/ps, with its pressure corrected to DFT's, to 45% of their starting temperature, and then to 300 K in a few ps. VASP, in r²SCAN+rVV10 without spin, then relaxed each glass's atoms and volume at 0 K. Springs kept the hot anions from pairing. So fast a quench leaves more disorder than a real glass has, and the composition may really crystallise or unmix.", "cells": 6, "density": {"method": "The volume that VASP's r²SCAN+rVV10 gave after the learned potential's quench.", "known_error": "It was 4% from the measured density (root mean square) in 45 oxide glasses and dense films.", "g_per_cm3": 3.95}, "thermal_conductivity": {"method": "Calculated by the harmonic theory of Allen and Feldman, in r²SCAN+rVV10 without spin, by our plane-wave PAW DFT code. That relaxed each cell's atoms again at its volume, to 0.003 eV/Å, and found its force constants by perturbation theory, at 500 eV and Γ. They were interpolated to 4×4×4 wavevectors, with the long-ranged forces of the Born charges. A mode's diffusivity sums its couplings to the others by the heat flux, and we gave that sum's delta function a Gaussian's standard deviation of 1.2 to 1.3 meV, which is four spacings of the lower half of the modes. The modes have Bose–Einstein statistics, and the structure is frozen at every temperature. Anharmonicity, the long free paths of sound waves, any electrons' heat and a film's interfaces are left out.", "known_error": "It usually reads low, and it failed its check on films. For about 55 bulk oxide glasses at room temperature, it gave a median 0.8 of the measured value, and 0.65 to 1.1 for eight in ten. About a quarter of those were measured as diffusivities, which we multiplied by our own heat capacities. For 19 oxide and nitride films the median was 0.8 too, but that range was 0.5 to 1.6, and it predicted the changes between one laboratory's films no better than assuming none. In–Zn and In–Ga–Zn oxides read 0.45 to 0.75, and no oxide of Hf or Zr could be checked. Other temperatures are nearly unchecked, and the cold values can be much lower still, as Si₃N₄'s was at 100 K.", "numerical_tests": "In tests on three to fourteen oxide cells each, other k-points, a higher cutoff or HSE06 moved the value at 300 K by under 2%. Twice the atoms moved Al₂O₃'s by 2%, and SiO₂'s by −1 ± 8%. VASP's force constants, with our own sum, agreed within 3% in two cells.", "cautions": ["Some of these results are doubtful; see the notes after them."], "at_300_k_w_per_m_k": 0.881, "its_standard_error_over_the_cells": 0.008, "by_cell_at_300_k_w_per_m_k": {"1": 0.903, "2": 0.879, "3": 0.864, "4": 0.906, "5": 0.873, "6": 0.86}, "thermal_diffusivity_at_300_k_mm2_per_s": 0.39, "by_temperature_w_per_m_k": {"100 K": 0.422, "150 K": 0.596, "200 K": 0.722, "250 K": 0.813, "300 K": 0.881, "400 K": 0.969, "500 K": 1.02, "600 K": 1.05}, "notes_on_the_results": {"cautions": ["In cell 2, some interpolated modes away from Γ are imaginary, and are left out."]}}, "minimum_thermal_conductivity": {"method": "Cahill and Pohl's formula, for comparison, with the speeds of sound from Voigt's averages of VASP's r²SCAN+rVV10 elastic constants. For those a learned potential proposed how the ions follow a strain.", "known_error": "For about 75 oxides and nitrides, the value at 300 K was a median 1.0 times the measured one, and 0.7 to 1.6 for eight in ten. Such cells' Young's moduli average about a fifth under the measured ones, so the speeds are probably a tenth low.", "longitudinal_and_transverse_speeds_km_per_s": [5.58, 3.01], "at_300_k_w_per_m_k": 1.0, "at_high_temperature_w_per_m_k": 1.2}, "thermodynamics": {"method": "Our harmonic sums over the same r²SCAN+rVV10 modes of our DFT code, at constant volume.", "known_error": "They weren't checked against measurements. They leave out anharmonicity, expansion, the glass transition and the configurational entropy.", "heat_capacity_j_per_g_k": {"100 K": 0.224, "150 K": 0.344, "200 K": 0.44, "250 K": 0.514, "300 K": 0.572, "400 K": 0.651, "500 K": 0.7, "600 K": 0.731}, "vibrational_entropy_at_300_k_j_per_k_and_mole_of_atoms": 17.6, "zero_point_energy_mev_per_atom": 80.4}, "vibrations": {"method": "Our sums over the same harmonic r²SCAN+rVV10 modes and Allen–Feldman diffusivities of our DFT code, with the cells pooled. A participation ratio is 1 where all atoms share a mode's energy equally.", "known_error": "They weren't checked against measurements. In four cells of various glasses, VASP's wavenumbers agreed within about 5 cm⁻¹ (root mean square). So small a cell describes the lowest band poorly, and overstates a localised mode's participation ratio.", "columns": ["per cent of the modes", "their mean diffusivity in mm²/s", "per cent of the conductivity at 300 K", "their mean participation ratio at Γ", "per cent of the infrared intensity at Γ, by the Born charges of every cell"], "by_wavenumber_per_cm": {"0 to 100": [7.5, 0.627, 17.1, 0.19, 0.8], "100 to 200": [15.7, 0.471, 26.0, 0.42, 4.3], "200 to 300": [16.0, 0.392, 20.5, 0.45, 9.3], "300 to 400": [14.5, 0.346, 14.7, 0.42, 13.8], "400 to 500": [12.1, 0.29, 9.0, 0.38, 13.3], "500 to 600": [8.6, 0.287, 5.3, 0.33, 12.9], "600 to 700": [6.5, 0.288, 3.3, 0.26, 12.2], "700 to 800": [5.1, 0.25, 1.8, 0.21, 7.7], "800 to 900": [4.8, 0.186, 0.9, 0.15, 8.7], "900 to 1000": [5.5, 0.225, 1.0, 0.16, 10.5], "1000 to 1100": [3.1, 0.2, 0.4, 0.1, 5.0], "1100 to 1200": [0.6, 0.082, 0.0, 0.02, 1.2], "1200 to 1300": [0.1, 0.043, 0.0, 0.02, 0.2]}}, "dielectric_response": {"method": "Perturbation theory in r²SCAN+rVV10 by our DFT code, on a shifted 2×2×2 mesh, with the ions' part from the harmonic modes at Γ. One soft mode can dominate that part in a cell, so these are medians over every cell.", "known_error": "These weren't themselves checked against measurements. In 356 oxide cells both constants were a median 2% above those of a method in VASP, whose static constant erred by about 25% against measured oxides. That one was 1.6 to 1.8 times too high for five of nine films with much La or Zr, and only 0.4 to 0.6 of the four highest measured constants, those of Nb₂O₅, SrTa₂O₆, LaLuO₃ and a bismuth borate.", "electronic_dielectric_constant": 4.0, "static_dielectric_constant": 17.8, "mean_born_charges_e": {"La": 4.33, "O": -2.26, "Si": 3.69, "Ti": 4.67}}, "run_times": ["r²SCAN+rVV10 relaxation, perturbation theory with a field and Allen–Feldman sums in our DFT code, 6 runs (96 to 102 atoms): 433 to 569 s each on 16 vCPUs (AMD EPYC)."]}